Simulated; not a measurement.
{"formula": "ZrTaCo2Ir2Zn2", "space_group": "P-4m2", "property": "magnetocrystalline anisotropy and orbital moments", "method": {"name": "r²SCAN with spin–orbit coupling, in the projected form, by second variation, summed by tetrahedra, without the spins' canting", "program": "dft", "known_error": "On 20 ferromagnetic metals in our tests, given their measured structures and orders, it had the measured easy direction for 16 and the anisotropy constant within a factor of two for 10, but another order can reverse its sign. r²SCAN has no unique form for spins that can tilt. On 60 random magnets with small cells, in the DFT code but with smearing, older PAW data and coarser k-meshes, the spin–orbit part in its multicollinear form, which we trust less, differed from the projected form's by a median of 21%, and had the other sign for 6."}, "notes": ["In the calculated order, spins are opposed in all of the Co–Co pairs at 4.26 Å and in none at 4.35 Å. The real crystal's pattern can be another.", "With so heavy an element, second variation can be a third off a self-consistent result.", "The anisotropy is for 0 K, and includes the dipolar energy. We haven't tested the orbital moments against measurements.", "The remaining notes are on the crystal's structure and ground state.", "r²SCAN puts the magnetic metals Cr, Fe and Co too low in energy beside many of their compounds, so one that has been made can seem unstable, most of all where that element is among its competing phases.", "r²SCAN can give a metal moments that are too large, or that the real one lacks, and can choose the wrong order."], "structure": {"cell": {"a": 4.346, "c": 6.149}, "sites": [["Zr", "1a", 0, 0, 0], ["Ta", "1c", 0.5, 0.5, 0.5], ["Co", "2g", 0, 0.5, 0.2597], ["Ir", "2g", 0, 0.5, 0.7391], ["Zn", "1b", 0.5, 0.5, 0], ["Zn", "1d", 0, 0, 0.5]], "relaxed_in": "r²SCAN", "starting_structure": "a calculated one from the Open Quantum Materials Database"}, "values": {"anisotropy_constant_MJ_per_m3": -3.95, "anisotropy_energy_meV_per_magnetic_atom": -1.4, "easy_plane_at_right_angles_to": "c", "direction_is_clear_of_the_k_point_error": true, "orbital_moments_μB": {"spins along c": {"Co": 0.055, "Ir": 0.033}, "spins along a": {"Co": 0.05, "Ir": 0.021}}}, "ground_state": {"method": "r²SCAN", "program": "dft", "energy_above_hull_meV_per_atom": 38, "magnetic_order": "antiferromagnetic"}, "notes_on_the_results": {"notes": ["Spin–orbit coupling is added to the collinear state by second variation. In r²SCAN the spin moments within atomic spheres are Co ±1.41, Ir ±0.13 μB.", "The spins lie in the plane at right angles to c. Along c they cost 1.43 meV per magnetic atom more, so K = −3.95 MJ/m³, to within about 0.11 from the k-points and how they are summed.", "In meV per magnetic atom, the energy along a less that along c is made of −1.43 from spin–orbit coupling in second variation with smearing, +0.00 from removing the smearing and −0.01 from the dipolar fields between the atoms (without a sample's shape). Half the change in each element's spin–orbit energy is Zr +0.04, Ta +0.33, Co −0.02, Ir −1.74, Zn +0.04. That splits what two elements cause together equally between them, and would add up to the first part if second order were exact.", "Orbital moments are means over a site's atoms, projected on orthogonalised (Löwdin) atomic orbitals, in second variation, and positive where parallel to the atom's spin.", "The dipolar part is summed over the spin density of the run without spin–orbit coupling. It leaves out each atom's field on itself, taking an atom to be all the points that lie nearest to it.", "In its projected form, r²SCAN sees the spin density only along the direction that is being tested, so a tilt of the spins away from that direction has no exchange field. Symmetry lets the spins cant when they lie along some of these directions. The projected form leaves out the energy of that canting, which can exceed the whole anisotropy, and reverse its sign.", "The finest k-mesh has 3,456 points. The directions' energies are summed on it by tetrahedra, which have no smearing but converge more slowly with the k-mesh. The density, the spin and orbital moments and the elements' shares have a Gaussian smearing of 0.1 eV. The PAW data and the cutoff, of 627 eV, are the defaults of the DFT code."]}, "run_times": {"this_property": ["r²SCAN single point (8 atoms, 432 k-points, spin-polarised): 28 s on 8 vCPUs (Intel Xeon).", "NumPy and SciPy, dipolar sum over the spin density: 2 s on 8 vCPUs (Intel Xeon).", "r²SCAN single point with force-theorem magnetic anisotropy, continued from the converged state (8 atoms, 432 k-points, 3,456-point k-mesh for the non-self-consistent bands, spin-polarised): 4.1 min on 8 vCPUs (Intel Xeon).", "Together these used 37 vCPU-minutes."]}}